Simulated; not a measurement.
{"formula": "EuPO4", "space_group": "P2_1/c", "property": "the elastic constants, and the bulk, shear and Young's moduli", "method": {"name": "small strains, starting from the crystal as relaxed in PBEsol", "program": "our DFT code", "run_in": "PBEsol", "as_run": ["Our DFT code strained the relaxed crystal, in PBEsol."], "in_general": "The cell is strained slightly along each independent direction, its atoms are relaxed, and the elastic constants are read from the stresses, in the ground state's own method and magnetic order. The moduli are Hill's means for a dense polycrystal at 0 K. They say how a perfect crystal gives at first, and nothing of when it yields or breaks. Our DFT code, VASP or ABINIT gives the forces and stresses, and our own scripts fit the constants to them. Outside our DFT code they also relax the atoms, and they correct VASP's stress for its cutoff.", "caveats": ["The ground state's runs didn't search the filling of the open d or f shell, so a state of lower energy, perhaps with a gap, may have been missed."]}, "notes": ["Our DFT code strained the relaxed crystal, in PBEsol."], "structure": {"cell": {"a": 6.34, "b": 6.896, "c": 8.024, "beta": 126.05}, "sites": [["Eu", "4e", 0.183, 0.1581, 0.2826], ["P", "4e", 0.3085, 0.6633, 0.1956], ["O", "4e", 0.1151, 0.6638, 0.6156], ["O", "4e", 0.1875, 0.504, 0.2505], ["O", "4e", 0.3386, 0.604, 0.0247], ["O", "4e", 0.409, 0.2133, 0.1235]], "relaxed_in": "PBEsol", "starting_structure": "a measured one from the Crystallography Open Database"}, "values": {"bulk_modulus_in_GPa": 109, "shear_modulus_in_GPa": 55, "Young's_modulus_in_GPa": 142}, "notes_on_the_results": {"notes": ["Elastic constants in GPa (atoms relaxed under strains of about 2%, x along a and y in the plane of a and b): C₁₁ = 233, C₁₂ = 59.4, C₁₃ = 67.7, C₂₂ = 203, C₂₃ = 66.7, C₃₃ = 172, C₄₄ = 50.9, C₅₅ = 49.4, C₆₆ = 48.0, C₁₅ = 0.9, C₂₅ = −15.3, C₃₅ = −11.8, C₄₆ = −12.3.", "A polycrystal, by Hill's mean: bulk modulus 109 GPa, shear modulus 55.1 GPa, Young's modulus 142 GPa, Poisson's ratio 0.28."]}, "run_times": {"this_calculation": ["Our DFT code, PBEsol relaxation in a fixed cell for the elastic constants, 9 runs (24 atoms, 8×8×8 k-mesh, spin-polarised): from 3.7 min (5 steps) to 34 min (7 steps) on 16 vCPUs, summing to 2.2 h."]}}